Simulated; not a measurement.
{"formula": "Li4Sr3Si2N6", "space_group": "C2/m", "property": "phonon spectrum", "method": {"name": "harmonic phonons by finite displacements in r²SCAN", "program": "The DFT code for the forces and phonopy 4.13 for the interpolation, with our own scripts for the force constants and sums", "known_error": "In our tests of r²SCAN on insulators without moments, the highest optical frequency at Γ, without any longitudinal shift, was typically 1.3% from the measured one (91 crystals) and the entropy at 298 K 1.2% (62), with nine in ten within about 6 and 4%, but one soft polar mode was 30% too low."}, "notes": ["The force constants are from frozen waves at 6 distinct wavevectors, on a superlattice that is at least 11 Å across.", "The LO–TO splitting is from Born charges and ε∞ found by perturbation theory with r²SCAN.", "The optical frequencies at Γ are without the shift of the longitudinal modes.", "The sums over the modes are given whether or not the crystal survives to each temperature, and leave out anharmonicity and thermal expansion.", "An instability between the calculated wavevectors could be missed, as could a weak one to a uniform strain.", "The Debye temperature is that of a Debye spectrum with the same mean frequency, and can lie far from the usual one, which rests on the sound waves.", "The dispersion's lines are in the reciprocal axes of the conventional cell, and run from Γ up to the wave that doubles the primitive cell. A point with * is interpolated, which is least sure for the lowest branches, and can make a real mode imaginary. At ζ = 0 the longitudinal modes have their shift for that direction.", "Wavevectors q are in the reciprocal axes of the conventional cell. After ≡ comes the shortest equivalent one.", "The remaining notes are on the crystal's structure and ground state.", "The gap in r²SCAN is typically 20 to 30% too narrow, by our tests."], "structure": {"cell": {"a": 6.116, "b": 9.649, "c": 6.193, "beta": 89.73}, "sites": [["Li", "8j", 0.1382, 0.324, 0.1206], ["Sr", "2a", 0, 0, 0], ["Sr", "4h", 0, 0.1919, 0.5], ["Si", "4i", 0.39, 0, 0.3277], ["N", "4i", 0.3185, 0, 0.6212], ["N", "8j", 0.1991, 0.3499, 0.7956]], "relaxed_in": "r²SCAN", "starting_structure": "a calculated one from the Materials Project"}, "values": {"has_imaginary_modes": false, "highest_frequency_cm-1": 913, "optical_frequencies_at_gamma_cm-1": [44, 100, 127, 135, 137, 139, 169, 192, 210, 225, 255, 263, 269, 290, 323, 370, 392, 399, 407, 417, 417, 422, 436, 453, 453, 472, 493, 494, 507, 517, 525, 538, 555, 580, 589, 623, 681, 689, 782, 813, 839, 850], "highest_longitudinal_frequency_at_gamma_cm-1": 913, "frequencies_at_zone_boundary_cm-1": {"q = (1, 0, 1/2) ≡ (0, 1, 1/2)": [43, 70, 98, 106, 128, 134, 162, 163, 168, 207, 217, 225, 249, 250, 281, 293, 295, 325, 328, 354, 378, 389, 411, 413, 423, 426, 443, 459, 462, 474, 489, 519, 526, 528, 544, 558, 565, 601, 657, 690, 695, 790, 844, 864, 885], "q = (1/2, 1/2, 1/2)": [48, 81, 100, 106, 127, 131, 139, 150, 161, 185, 211, 223, 242, 254, 287, 289, 292, 298, 326, 359, 368, 399, 421, 425, 430, 434, 450, 470, 472, 479, 484, 490, 528, 528, 551, 560, 584, 585, 658, 694, 733, 792, 825, 851, 876], "q = (0, 0, 1/2)": [50, 79, 82, 86, 127, 129, 142, 154, 164, 175, 192, 204, 216, 258, 268, 275, 290, 319, 360, 382, 390, 403, 413, 422, 428, 447, 452, 464, 480, 481, 492, 503, 527, 527, 563, 572, 573, 606, 681, 687, 696, 807, 833, 845, 845], "q = (1, 0, 0) ≡ (0, 1, 0)": [52, 95, 99, 100, 113, 127, 143, 149, 155, 195, 222, 233, 247, 251, 281, 291, 314, 324, 346, 347, 387, 393, 401, 411, 423, 433, 434, 456, 474, 479, 484, 511, 519, 531, 535, 566, 569, 617, 622, 692, 693, 800, 825, 857, 908], "q = (1/2, 1/2, 0)": [53, 79, 106, 112, 127, 132, 148, 152, 168, 171, 198, 215, 239, 242, 269, 291, 312, 322, 338, 357, 367, 406, 420, 422, 424, 436, 446, 459, 473, 485, 497, 520, 531, 532, 542, 555, 560, 600, 622, 687, 740, 788, 844, 850, 870]}, "dispersion_cm-1": {"(ζ, 0, 0)": {"ζ = 0": [0, 0, 0, 53, 100, 127, 135, 137, 147, 169, 209, 225, 233, 255, 263, 269, 299, 323, 370, 399, 407, 408, 417, 422, 436, 451, 453, 453, 479, 493, 493, 515, 517, 525, 538, 555, 580, 589, 623, 681, 752, 813, 825, 839, 850], "ζ = 1/2*": [60, 73, 98, 118, 131, 133, 151, 155, 166, 175, 201, 214, 223, 252, 264, 281, 297, 319, 353, 357, 384, 403, 423, 425, 429, 437, 442, 455, 474, 484, 497, 519, 522, 533, 545, 558, 561, 595, 622, 686, 748, 809, 823, 845, 870], "ζ = 1": [52, 95, 99, 100, 113, 127, 143, 149, 155, 195, 222, 233, 247, 251, 281, 291, 314, 324, 346, 347, 387, 393, 401, 411, 423, 433, 434, 456, 474, 479, 484, 511, 519, 531, 535, 566, 569, 617, 622, 692, 693, 800, 825, 857, 908]}, "(0, ζ, 0)": {"ζ = 0": [0, 0, 0, 44, 105, 127, 137, 139, 169, 192, 204, 210, 225, 255, 269, 269, 291, 323, 388, 392, 399, 407, 417, 417, 436, 453, 453, 458, 472, 493, 498, 507, 525, 526, 538, 555, 580, 589, 623, 681, 689, 782, 839, 850, 913], "ζ = 1/2*": [44, 72, 75, 89, 116, 122, 129, 143, 167, 201, 217, 219, 229, 254, 256, 286, 301, 316, 363, 371, 398, 401, 417, 426, 427, 436, 437, 458, 475, 484, 488, 515, 516, 534, 536, 555, 569, 614, 620, 687, 691, 790, 834, 854, 910], "ζ = 1": [52, 95, 99, 100, 113, 127, 143, 149, 155, 195, 222, 233, 247, 251, 281, 291, 314, 324, 346, 347, 387, 393, 401, 411, 423, 433, 434, 456, 474, 479, 484, 511, 519, 531, 535, 566, 569, 617, 622, 692, 693, 800, 825, 857, 908]}, "(0, 0, ζ)": {"ζ = 0": [0, 0, 0, 55, 100, 127, 135, 137, 141, 169, 197, 225, 232, 255, 263, 269, 317, 323, 370, 392, 399, 407, 417, 418, 422, 436, 453, 453, 492, 493, 493, 517, 525, 538, 555, 563, 580, 589, 675, 681, 695, 813, 832, 839, 850], "ζ = 1/4*": [46, 50, 64, 93, 96, 127, 132, 146, 149, 168, 200, 223, 226, 243, 257, 286, 305, 321, 366, 382, 394, 408, 411, 421, 429, 439, 455, 455, 484, 493, 496, 499, 525, 544, 557, 561, 579, 599, 681, 682, 696, 810, 832, 842, 847], "ζ = 1/2": [50, 79, 82, 86, 127, 129, 142, 154, 164, 175, 192, 204, 216, 258, 268, 275, 290, 319, 360, 382, 390, 403, 413, 422, 428, 447, 452, 464, 480, 481, 492, 503, 527, 527, 563, 572, 573, 606, 681, 687, 696, 807, 833, 845, 845]}}, "density_of_states": {"bin_width_cm-1": 50, "percent_of_modes": [1, 5, 9, 6, 8, 6, 5, 6, 11, 10, 8, 7, 2, 4, 2, 2, 3, 4, 0]}, "mean_frequency_cm-1": 402, "mean_frequency_by_element_cm-1": {"Li": 431, "Sr": 132, "Si": 494, "N": 487}, "debye_temperature_of_the_mean_frequency_K": 771, "widest_gap_cm-1": 18, "branch_groups": [{"branches": 41, "range_cm-1": [0, 764], "kinetic_energy_percent": {"N": 37, "Li": 29, "Sr": 22, "Si": 12}}, {"branches": 4, "range_cm-1": [782, 913], "kinetic_energy_percent": {"N": 70, "Si": 29}}], "zero_point_energy_meV_per_atom": 74.7, "vibrational_free_energy_meV_per_atom": {"50 K": 75, "100 K": 73, "200 K": 65, "298 K": 51, "600 K": -29, "1000 K": -188}, "vibrational_entropy_J_per_K_mol_atoms": {"50 K": 1.3, "100 K": 4.3, "200 K": 11.2, "298 K": 17.5, "600 K": 32.0, "1000 K": 44.0}, "isochoric_heat_capacity_J_per_K_mol_atoms": {"50 K": 2.5, "100 K": 6.6, "200 K": 13.7, "298 K": 18.0, "600 K": 22.7, "1000 K": 24.1}, "isochoric_specific_heat_at_298_K_J_per_g_K": 0.626, "mean_on_site_force_constant_N_per_m": {"Li": 81, "Sr": 116, "Si": 496, "N": 232}, "rms_displacement_along_one_axis_at_298_K_Å": {"Li": 0.108, "Sr": 0.097, "Si": 0.062, "N": 0.078}, "rms_displacement_along_one_axis_at_0_K_Å": {"Li": 0.08, "Sr": 0.043, "Si": 0.041, "N": 0.056}, "rms_displacement_by_axis_at_298_K_Å": {"Li": {"a": 0.105, "b": 0.115, "c": 0.103}, "Sr": {"a": 0.097, "b": 0.096, "c": 0.098}, "Si": {"a": 0.062, "b": 0.06, "c": 0.063}, "N": {"a": 0.077, "b": 0.082, "c": 0.075}}}, "ground_state": {"method": "r²SCAN", "program": "dft", "energy_above_hull_meV_per_atom": 0, "magnetic_order": "none"}, "notes_on_the_results": {"notes": ["The zone's boundary is listed only where a wave doubles the cell. The softest mode there has 96% of its kinetic energy on Sr. Sr moves furthest."]}, "run_times": {"this_property": ["r²SCAN single point, 29 runs (15 atoms, 96 k-points): 15 to 36 s each on 4 vCPUs (AMD EPYC), summing to 10 min.", "r²SCAN single point, 88 runs (30 atoms, 48 k-points): 10 to 17 s each on 16 vCPUs (AMD EPYC), summing to 19 min.", "r²SCAN DFPT permittivity and Born charges with their ground state (15 atoms, 72 k-points, further k-points of its own for the field's response): 15 s on 16 vCPUs (AMD EPYC).", "phonopy, phonon spectrum and thermal properties from given force constants (15 atoms): 4 s on 4 vCPUs (AMD EPYC).", "phonopy, phonon density of states from given force constants (15 atoms): 3 s on 4 vCPUs (AMD EPYC).", "phonopy, phonon dispersion from given force constants (15 atoms): 2 s on 4 vCPUs (AMD EPYC).", "Together these used 5.9 vCPU-hours."]}}